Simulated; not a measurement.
{"material": "amorphous As₃₁Sb₃₁Se₃₈", "family": "infrared chalcogenide glasses", "design": {"base": "Se", "second": "As", "second_percent": 31, "third": "Sb", "third_percent": 31, "fourth": null, "fourth_percent": 0}, "nominal_atomic_percent": {"As": 31.0, "Sb": 31.0, "Se": 38.0}, "method": "A learned potential (a NEP) cooled 6 melts of about 100 atoms (starting temperature 1200 K) at 0.7 K/ps, under 0.3 GPa, and another, PET-MAD, annealed them. r²SCAN+rVV10 then relaxed each glass's atoms and volume at 0 K. The melts were cooled under a load, which was chosen to bring six trial glasses near their measured densities. So fast a quench leaves more disorder than a real glass has, and the composition may really crystallise or unmix. VASP then calculated the cells in r²SCAN+rVV10 at one k-point, without spin. A cell counts as relaxed if no force is over 0.15 eV/Å. A learned potential proposes how the ions follow a strain or a field, and directions in which it slides are pinned. That can leave one cell's modulus a fifth too high. The moduli are Voigt's averages, an upper bound. Neighbours are counted within 0.4 Å of the sum of their covalent radii but not across four-membered rings, and their means are over the atoms. The mean bond length averages each kind of bond's median. The formation energy is from the elements' crystals and molecules, whose runs had their own cutoff and k-meshes, with no correction. The electrons' responses are plain r²SCAN's. The spectrum is of independent electrons on a finer mesh, with the empty bands raised by HSE06's shift. Tauc's line is fitted where α is 100,000 to 400,000 per cm. The index is at 1550 nm, from that spectrum alone. The index leaves out the defects' absorption, below the Tauc gap or under 0.25 eV in r²SCAN. A nearly gapless cell's index can be a fifth from the others'.", "check_against_measurements": {"summary": "Against measurements on chalcogenide films and glasses, this method's mean error, and its root-mean-square error in a change, were: density 3% low and 4% (32 cases, and 1 with no value); Young's modulus 14% low and 20% (32 cases); index 7% high and 11% (18 cases); dielectric constant κ 4% high and 24% (8 cases, and 2 with no value); Tauc gap 22% low and 29% (27 cases). Over amorphous materials of all sorts, they were 1% high and 2% for 50 bond lengths, and 1% high and 13% for 53 coordination numbers. Between like materials the Tauc gap did no better than predicting no change. There were too few cases to judge dielectric constant κ. No formation energy or thermal conductivity was compared.", "properties": {"density": {"bar": "met", "least_change_taken_as_resolved": "10%"}, "Young's modulus": {"bar": "missed, with an error in a change of 20%, against a bar of 13% and 44% for predicting no change", "least_change_taken_as_resolved": "22%"}, "refractive index": {"bar": "missed, with an error in a change of 11%, against a bar of 3.5% and 22% for predicting no change", "least_change_taken_as_resolved": "13%"}, "mean bond length": {"bar": "missed, with an error in a change of 2.7% among films, against a bar of 2% and 22% for predicting no change", "least_change_taken_as_resolved": "4%"}, "mean coordination number": {"bar": "missed, with an error in a change of 13% (15% among films), against a bar of 10% and 69% for predicting no change", "least_change_taken_as_resolved": "17%"}}, "failed": {"Tauc gap, between like materials": "an error in a change of 29%, against a bar of 9% and 24% for predicting no change"}}, "remarks": ["Tauc's line is fitted to the cells' mean r²SCAN spectrum of independent electrons, raised by that much, where α is 100,000 to 400,000 cm⁻¹."], "density_g_per_cm3": {"mean": 5.187, "standard_error": 0.02, "cells": 6}, "youngs_modulus_gpa": {"mean": 21.327, "standard_error": 0.863, "cells": 6}, "refractive_index": {"mean": 3.957, "standard_error": 0.069, "cells": 4}, "static_dielectric_constant": {"mean": 23.76, "standard_error": 1.169, "cells": 2}, "tauc_gap_ev": {"mean": 0.845, "standard_error": 0.057, "cells": 4}, "mean_coordination": {"mean": 2.693, "standard_error": 0.016, "cells": 6}, "mean_bond_length_angstrom": {"mean": 2.606, "standard_error": 0.002, "cells": 6}, "formation_energy_ev_per_atom": {"mean": -0.046, "standard_error": 0.003, "cells": 6}, "reuss_lower_bound_on_youngs_modulus_gpa": 18.381, "neighbours": {"As": {"As": {"number": 1.806, "median_distance_angstrom": 2.491}, "Sb": {"number": 0.839, "median_distance_angstrom": 2.715}, "Se": {"number": 0.419, "median_distance_angstrom": 2.418}}, "Sb": {"As": {"number": 0.839, "median_distance_angstrom": 2.715}, "Sb": {"number": 0.204, "median_distance_angstrom": 2.973}, "Se": {"number": 2.081, "median_distance_angstrom": 2.631}}, "Se": {"As": {"number": 0.342, "median_distance_angstrom": 2.418}, "Sb": {"number": 1.697, "median_distance_angstrom": 2.631}}}, "spectrum": {"note": "Near and below the gap it includes the defect states that so fast a quench leaves.", "photon_energy_ev": [0.3, 0.8, 1.3, 1.8, 2.3, 2.8, 3.3, 3.8], "epsilon_2": [0.0, 1.447, 4.24, 8.263, 11.782, 14.319, 15.173, 14.853]}, "notes_on_the_results": {"remarks": ["Cell 1 gave no response to a field. The electrons didn't reach self-consistency.", "Cell 2 gave no response to a field. Its ε∞ was very uneven or far too large, as a level in the gap can make it, and is left out.", "HSE06's highest filled and lowest empty levels at Γ, which may be a defect's, lie 1.04, 0.59, 0.61, 0.99 eV apart in the cells. It puts the six levels on each side of the gap 0.32 eV further apart, on average, than r²SCAN does.", "The cells' own indices are 3.844, 4.153, 3.912, 3.911, and those cells' mean density is 5.184 g/cm³."]}, "run_times": ["melt and quench on a learned NEP in LAMMPS, and an anneal on PET-MAD-S 1.6, 6 runs (100 atoms): 667 to 708 s each on 4 vCPUs (Intel Xeon).", "r²SCAN+rVV10 relaxation in VASP, 6 runs (100 atoms): 598 to 1,773 s each on 16 vCPUs (AMD EPYC).", "r²SCAN response to a field in VASP, with no result: 9,590 s on 16 vCPUs (AMD EPYC).", "r²SCAN+rVV10 elastic constants in VASP, 6 runs (100 atoms): 840 to 1,458 s each on 16 vCPUs (AMD EPYC).", "HSE06 levels in VASP, 4 runs (100 atoms): 157 to 395 s each on 16 vCPUs (AMD EPYC).", "r²SCAN optical spectrum in VASP, 4 runs (100 atoms): 413 to 836 s each on 16 vCPUs (AMD EPYC, Intel Xeon).", "r²SCAN response to a field in VASP, 3 runs (100 atoms): 1,867 to 5,584 s each on 16 vCPUs (AMD EPYC, Intel Xeon).", "r²SCAN+rVV10 force constants in VASP, 3 runs (100 atoms): 607 to 735 s each on 16 vCPUs (AMD EPYC)."]}